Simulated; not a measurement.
{"formula": "NaHgReO4", "space_group": "Cmcm", "property": "refractive index and optical absorption", "method": {"name": "r²SCAN+rVV10 by independent particles, moved to HSE06's gap, without excitons, local fields, phonons or spin–orbit coupling", "program": "dft", "known_error": "In our tests on 54 crystals with direct gaps over 1.2 eV, it missed the refractive index measured below the gap by 3% on average, while Abbe numbers were about a quarter too high, and absorption near the edge was often only half the measured."}, "notes": ["If p, d or f levels of Hg and Re form a band edge, spin–orbit coupling mixes them, which can brighten a weak or forbidden transition, though not one that parity forbids, and can shrink the spread between polarisations.", "The onsets share the error of HSE06's gap. In our tests on 25 oxides of early transition metals to which it gave 2 to 4 eV, HSE06 missed the measured gap, mostly an edge of absorption, by 0.4 eV on average, and was usually too wide.", "Coordinates of k are in the reciprocal axes of the conventional cell.", "The remaining notes are on the crystal's structure and ground state.", "The gap in r²SCAN+rVV10 is typically 20 to 30% too narrow, by our tests."], "caution": "The crystal's structure or ground state is in some doubt; see the notes after the results.", "structure": {"cell": {"a": 6.927, "b": 10.823, "c": 7.179}, "sites": [["Na", "4c", 0, 0.0776, 0.25], ["Hg", "4c", 0, 0.4186, 0.25], ["Re", "4c", 0, 0.77, 0.25], ["O", "8f", 0, 0.1333, 0.5581], ["O", "8g", 0.2014, 0.6763, 0.25]], "relaxed_in": "r²SCAN+rVV10", "starting_structure": "a calculated one from the Alexandria database"}, "values": {"refractive_index_at_long_wavelengths": 1.97, "electronic_permittivity": 3.89, "refractive_index_at_589_nm": 2.05, "refractive_index_at_589_nm_by_polarisation": {"along a": 2.02, "along b": 2.09, "along c": 2.03}, "birefringence_at_long_wavelengths": 0.057, "birefringence_at_589_nm": 0.074, "abbe_number": 18, "onset_of_direct_absorption_at_1_per_μm_eV": 3.63, "onset_above_band_gap_eV": 0.26, "onset_of_direct_absorption_at_10_per_μm_eV": 3.97, "direct_absorption_at_589_nm_per_μm": 0, "efficiency_of_an_ideal_solar_cell_0.5_μm_thick_by_direct_absorption_percent": 0.8}, "ground_state": {"method": "r²SCAN+rVV10", "program": "dft", "energy_above_hull_meV_per_atom": 106, "magnetic_order": "none"}, "notes_on_the_results": {"notes": ["Every transition is moved up by 0.45 eV, which makes the least direct gap 3.52 eV, as in HSE06. The band gap in HSE06 is 3.37 eV, and without phonons nothing is absorbed between the two.", "The transition across r²SCAN+rVV10's least direct gap, at a point near k = (0.25, 1, 0), is forbidden or nearly so: its Kane energy 2|p|²/m is under 0.01 eV. The first transition at that point whose mean Kane energy is 1 eV or more lies 1.31 eV higher.", "Some polarisation reaches 1 per μm at 3.62 eV, and at 3.78 eV all of them do, a spread of 0.16 eV. By axis, it is first reached at 3.78 eV along a, 3.62 eV along b and 3.62 eV along c.", "Up to 11 eV, the mean ε₂, smoothed by 0.1 eV, has peaks of 1.0 at 4.0 eV, 11 at 5.7 eV, 3.6 at 7.9 eV and 4.7 at 9.5 eV.", "The remaining notes are on the crystal's structure and ground state.", "The crystal's relaxation began in space group P2_1/m with 14 atoms in the primitive cell, and ended within 0.03 Å of the higher symmetry of space group Cmcm.", "The crystal's strongest bonds, judged by their lengths, formed layers before its relaxation, and now form a three-dimensional network."]}, "run_times": {"this_property": ["HSE06 single point with band energies (14 atoms, 40 k-points, bands at 7 k-points): 22 s on 16 vCPUs (Intel Xeon).", "r²SCAN+rVV10 single point with independent-particle optics (14 atoms, 60 k-points, 30-point k-mesh for the optics, 131 bands, k·p interpolation between the k-points): 1.9 min on 4 vCPUs (Intel Xeon).", "r²SCAN+rVV10 single point with independent-particle optics (14 atoms, 60 k-points, 1 k-point for the optics, 36 empty bands): 27 s on 4 vCPUs (AMD EPYC).", "Together these used 15 vCPU-minutes."]}}